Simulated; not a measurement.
{"formula": "Ga2CrSbO8", "space_group": "Cmmm", "property": "phonon spectrum", "method": {"name": "harmonic phonons by finite displacements in r²SCAN+U", "program": "The DFT code for the forces and phonopy 4.13 for the interpolation, with our own scripts for the force constants and sums", "known_error": "In our tests of r²SCAN on magnetic insulators, mostly with a U, the highest optical frequency at Γ, without any longitudinal shift, was typically 1% from the measured one and at worst 35% (17 crystals), and the entropy, which lacks the spins' part, up to 22% too low (4)."}, "notes": ["The force constants are from frozen waves at 6 distinct wavevectors, on a superlattice that is at least 9 Å across.", "The LO–TO splitting is from Born charges and ε∞ found by perturbation theory with PBEsol+U, on the crystal as relaxed in PBEsol+U, with a U of 2.8 eV on Cr, so the longitudinal modes and the highest frequency are less sure than the rest.", "On a superlattice under 10 Å across the displacements may be off by 5% or more, since it has few of the long waves on which they rest.", "The sums over the modes are given whether or not the crystal survives to each temperature, and leave out anharmonicity, thermal expansion and the spins' part.", "An instability between the calculated wavevectors could be missed, as could a weak one to a uniform strain.", "The Debye temperature is that of a Debye spectrum with the same mean frequency, and can lie far from the usual one, which rests on the sound waves.", "The dispersion's lines are in the reciprocal axes of the conventional cell, and run from Γ up to the wave that doubles the primitive cell. A point with * is interpolated, which is least sure for the lowest branches, and can make a real mode imaginary. At ζ = 0 the longitudinal modes have their shift for that direction. On a superlattice under 10 Å across, a low mode with * can be off by half or more, as one was in our test of HfVGe.", "Wavevectors q are in the reciprocal axes of the conventional cell.", "The values leave out spin–orbit coupling.", "The remaining notes are on the crystal's structure and ground state.", "r²SCAN+U can choose the wrong magnetic order, or give one to a crystal that really has none."], "structure": {"cell": {"a": 6.294, "b": 6.465, "c": 5.997}, "sites": [["Ga", "4k", 0, 0, 0.2461], ["Cr", "2b", 0.5, 0, 0], ["Sb", "2c", 0.5, 0, 0.5], ["O", "4g", 0.2104, 0, 0], ["O", "4h", 0.1927, 0, 0.5], ["O", "8n", 0, 0.3068, 0.2389]], "relaxed_in": "r²SCAN+U (U = 1 eV on Cr)", "starting_structure": "a calculated one from the Alexandria database"}, "values": {"has_imaginary_modes": false, "highest_frequency_cm-1": 837, "optical_frequencies_at_gamma_cm-1": [141, 144, 145, 148, 169, 187, 241, 244, 295, 302, 317, 328, 341, 368, 371, 392, 409, 449, 450, 465, 481, 524, 531, 548, 556, 563, 613, 620, 635, 676, 688, 727, 815], "frequencies_at_zone_boundary_cm-1": {"q = (1, 0, 0)": [53, 85, 100, 147, 150, 151, 205, 210, 236, 250, 266, 280, 288, 293, 307, 320, 375, 379, 380, 420, 424, 449, 476, 497, 506, 506, 532, 554, 561, 579, 645, 673, 712, 715, 731, 823], "q = (0, 0, 1/2)": [63, 98, 108, 114, 156, 203, 205, 220, 225, 228, 247, 259, 260, 269, 330, 333, 350, 359, 398, 436, 470, 470, 502, 518, 523, 529, 548, 582, 604, 605, 656, 676, 677, 679, 746, 811], "q = (1, 0, 1/2)": [90, 104, 119, 121, 205, 213, 226, 240, 242, 249, 253, 255, 278, 290, 314, 339, 352, 362, 377, 400, 404, 426, 492, 493, 525, 532, 534, 545, 553, 575, 626, 672, 712, 716, 734, 825], "q = (1/2, 1/2, 0)": [92, 124, 150, 155, 172, 174, 182, 189, 227, 238, 251, 256, 302, 304, 310, 338, 348, 369, 428, 431, 432, 455, 460, 490, 522, 529, 533, 550, 553, 618, 631, 674, 688, 730, 751, 837], "q = (1/2, 1/2, 1/2)": [138, 156, 161, 164, 180, 190, 202, 214, 235, 242, 257, 277, 279, 294, 325, 339, 344, 345, 382, 395, 433, 461, 478, 494, 522, 523, 531, 535, 573, 613, 654, 654, 716, 726, 738, 827]}, "dispersion_cm-1": {"(ζ, 0, 0)": {"ζ = 0": [0, 0, 0, 141, 144, 148, 169, 187, 241, 244, 295, 302, 317, 323, 328, 341, 368, 371, 409, 433, 449, 450, 481, 524, 531, 548, 548, 556, 563, 613, 620, 635, 688, 727, 757, 815], "ζ = 1/2*": [81, 86, 148, 150, 166, 185, 197, 200, 208, 249, 260, 266, 303, 305, 326, 338, 356, 371, 415, 423, 437, 456, 485, 489, 506, 538, 546, 557, 571, 594, 628, 671, 702, 714, 745, 836], "ζ = 1": [53, 85, 100, 147, 150, 151, 205, 210, 236, 250, 266, 280, 288, 293, 307, 320, 375, 379, 380, 420, 424, 449, 476, 497, 506, 506, 532, 554, 561, 579, 645, 673, 712, 715, 731, 823]}, "(0, ζ, 0)": {"ζ = 0": [0, 0, 0, 141, 144, 145, 150, 169, 187, 241, 293, 302, 317, 325, 328, 341, 368, 392, 402, 409, 449, 450, 465, 481, 531, 532, 548, 556, 563, 613, 635, 677, 688, 715, 727, 815], "ζ = 1/2*": [51, 85, 134, 137, 161, 163, 192, 192, 205, 238, 256, 258, 300, 308, 314, 322, 377, 386, 386, 433, 445, 448, 461, 465, 498, 509, 550, 566, 566, 619, 624, 675, 691, 730, 735, 822], "ζ = 1": [53, 85, 100, 147, 150, 151, 205, 210, 236, 250, 266, 280, 288, 293, 307, 320, 375, 379, 380, 420, 424, 449, 476, 497, 506, 506, 532, 554, 561, 579, 645, 673, 712, 715, 731, 823]}, "(0, 0, ζ)": {"ζ = 0": [0, 0, 0, 141, 145, 148, 168, 169, 187, 241, 244, 295, 302, 317, 328, 341, 371, 392, 396, 449, 450, 465, 481, 524, 526, 548, 556, 563, 607, 620, 635, 655, 677, 691, 727, 815], "ζ = 1/4*": [59, 60, 106, 118, 135, 161, 174, 202, 206, 249, 250, 271, 280, 285, 326, 362, 371, 376, 377, 444, 465, 473, 476, 522, 527, 539, 551, 571, 604, 614, 648, 667, 676, 682, 738, 813], "ζ = 1/2": [63, 98, 108, 114, 156, 203, 205, 220, 225, 228, 247, 259, 260, 269, 330, 333, 350, 359, 398, 436, 470, 470, 502, 518, 523, 529, 548, 582, 604, 605, 656, 676, 677, 679, 746, 811]}}, "density_of_states": {"bin_width_cm-1": 50, "percent_of_modes": [0, 2, 7, 10, 9, 9, 7, 8, 7, 7, 10, 6, 4, 5, 7, 0, 3]}, "mean_frequency_cm-1": 402, "mean_frequency_by_element_cm-1": {"Ga": 221, "Cr": 330, "Sb": 230, "O": 478}, "debye_temperature_of_the_mean_frequency_K": 771, "widest_gap_cm-1": 54, "branch_groups": [{"branches": 35, "range_cm-1": [0, 757], "kinetic_energy_percent": {"O": 66, "Ga": 17}}, {"branches": 1, "range_cm-1": [811, 837], "kinetic_energy_percent": {"O": 96}}], "zero_point_energy_meV_per_atom": 74.8, "vibrational_free_energy_meV_per_atom": {"50 K": 75, "100 K": 74, "200 K": 67, "298 K": 54, "600 K": -21, "1000 K": -175}, "vibrational_entropy_J_per_K_mol_atoms": {"50 K": 0.6, "100 K": 3.1, "200 K": 9.7, "298 K": 16.1, "600 K": 30.6, "1000 K": 42.6}, "isochoric_heat_capacity_J_per_K_mol_atoms": {"50 K": 1.7, "100 K": 6.0, "200 K": 13.6, "298 K": 18.1, "600 K": 22.8, "1000 K": 24.1}, "isochoric_specific_heat_at_298_K_J_per_g_K": 0.491, "mean_on_site_force_constant_N_per_m": {"Ga": 246, "Cr": 401, "Sb": 551, "O": 245}, "rms_displacement_along_one_axis_at_298_K_Å": {"Ga": 0.063, "Cr": 0.058, "Sb": 0.054, "O": 0.069}, "rms_displacement_along_one_axis_at_0_K_Å": {"Ga": 0.036, "Cr": 0.036, "Sb": 0.029, "O": 0.052}, "rms_displacement_by_axis_at_298_K_Å": {"Ga": {"a": 0.069, "b": 0.065, "c": 0.054}, "Cr": {"a": 0.06, "b": 0.059, "c": 0.056}, "Sb": {"a": 0.048, "b": 0.062, "c": 0.052}, "O": {"a": 0.07, "b": 0.075, "c": 0.062}}}, "ground_state": {"method": "r²SCAN+U", "program": "dft", "energy_above_hull_meV_per_atom": 70, "magnetic_order": "antiferromagnetic"}, "notes_on_the_results": {"notes": ["The optical frequencies at Γ are without the shift of the longitudinal modes, which takes none above the highest.", "The zone's boundary is listed only where a wave doubles the cell. The softest mode there has 53% of its kinetic energy on Ga, 23% on Sb and 16% on Cr, and moves the atoms mostly along a. Ga moves furthest.", "The forces are those of its calculated antiferromagnetic order at 0 K.", "The remaining notes are on the crystal's structure and ground state.", "In our tests on oxides of tetravalent or pentavalent Cr, so narrow a gap in r²SCAN with a U was typically a quarter of HSE06's. So it may be several times too narrow, though the only one that we could set against measurement was too wide."]}, "run_times": {"this_property": ["r²SCAN+U single point, 55 runs (spin-polarised): from 26 s (24 atoms, 256 k-points) to 1.8 min (48 atoms, 128 k-points) on 16 vCPUs (AMD EPYC), summing to 70 min.", "PBEsol+U single point, 4 runs (24 atoms, spin-polarised): from 9 s (18 k-points, light settings) to 22 s (36 k-points) on 4 vCPUs (AMD EPYC), summing to 56 s.", "PBEsol+U single point (24 atoms, 144 k-points, spin-polarised): 13 s on 16 vCPUs (AMD EPYC).", "PBEsol+U search for the lowest filling of the orbitals, 2 runs (24 atoms, 16 k-points, spin-polarised, light settings): 14 to 26 s each on 4 vCPUs (AMD EPYC).", "PBEsol+U relaxation (24 atoms, 100 k-points, spin-polarised, 6 steps): 15 s on 16 vCPUs (AMD EPYC).", "PBEsol+U single point with band energies, 3 runs (24 atoms, 144 k-points, spin-polarised): from 9 s (bands at 7 k-points) to 25 s (bands at 103 k-points) on 16 vCPUs (AMD EPYC), summing to 46 s.", "PBEsol+U DFPT permittivity and Born charges with their ground state (24 atoms, 144 k-points, further k-points of its own for the field's response, spin-polarised): 88 s on 16 vCPUs (AMD EPYC).", "phonopy, phonon spectrum and thermal properties from given force constants (12 atoms): 2 s on 4 vCPUs (AMD EPYC).", "phonopy, phonon density of states from given force constants (12 atoms): 2 s on 4 vCPUs (AMD EPYC).", "phonopy, phonon dispersion from given force constants (12 atoms): 1 s on 4 vCPUs (AMD EPYC).", "Together these used 19 vCPU-hours."]}}